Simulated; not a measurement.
{"formula": "Rb2TbErSe4", "space_group": "P2/m", "property": "band gap", "method": {"name": "HSE06, without phonons or spin–orbit coupling", "program": "our DFT code", "known_error": "In our tests on six semiconductors with 4f electrons in the core, HSE06's gap was narrower than the measured one, mostly an edge of absorption, by 0.35 eV on average and by up to 0.6."}, "notes": ["Real 4f levels can lie within the gap, and absorb light below it.", "Coordinates of k are in the reciprocal axes of the conventional cell.", "The remaining notes are on the crystal's structure and ground state.", "Tb and Er are calculated as trivalent, with their 4f electrons held in the core, so those moments and levels are left out. Their PAW files are pslibrary's, regenerated with an added f projector that was set by agreement with VASP."], "structure": {"cell": {"a": 7.239, "b": 4.18, "c": 8.254, "beta": 107}, "sites": [["Rb", "1a", 0, 0, 0], ["Rb", "1e", 0.5, 0.5, 0], ["Tb", "1f", 0, 0.5, 0.5], ["Er", "1g", 0.5, 0, 0.5], ["Se", "2m", 0.2355, 0, 0.6975], ["Se", "2n", 0.2708, 0.5, 0.3038]], "relaxed_in": "r²SCAN+rVV10", "starting_structure": "a calculated one from the Alexandria database"}, "values": {"band_gap_eV": 2.7, "gap_type": "direct", "valence_top_at": "Γ", "conduction_bottom_at": "Γ", "least_direct_gap_eV": 2.7}, "ground_state": {"method": "r²SCAN+rVV10", "program": "our DFT code", "energy_above_hull_meV_per_atom": 1, "band_gap_eV": 2.23, "magnetic_order_without_4f_moments": "none"}, "notes_on_the_results": {"notes": ["The conduction bands are as low at the zone-boundary point k = (0.5, 0.5, −0.5), to within 0.01 eV."]}, "run_times": {"this_property": ["Our DFT code, HSE06 single point with band energies (8 atoms, 48 k-points, bands at 4 k-points): 2.3 min on 16 vCPUs (Intel Xeon)."]}}